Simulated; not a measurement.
{"formula": "VRh2Pt6", "space_group": "C2/m", "property": "electric field gradients and quadrupole couplings", "method": {"name": "r²SCAN", "program": "dft", "known_error": "These runs use the DFT code's usual PAW data, as the ground state did."}, "notes": ["The gradients are for atoms at rest. Vzz is the tensor's principal value of largest size. A coupling is the size of eQVzz/h, for the isotope's tabulated quadrupole moment Q (Stone, IAEA, INDC(NDS)-0833, 2021). A site's number counts its element's sites in the structure's order.", "Spin–orbit coupling is left out, which can move the gradients at and beside Pt. In our tests it moved some heavy elements' by next to nothing, and Bi's in Bi₂Se₃ by over half.", "The gradients are those of the magnetic state, whose order, uneven filling of the orbitals or slight distortion can give a site a gradient or an asymmetry that the structure's symmetry forbids. Where it makes a site's atoms differ, the largest is given. An NQR line leaves out the hyperfine field of that order, which would split it."], "caution": "Some of these results are doubtful; see the notes after them.", "structure": {"cell": {"a": 8.742, "b": 3.856, "c": 8.274, "beta": 108.66}, "sites": [["V", "2a", 0, 0, 0], ["Rh", "4i", 0.3435, 0, 0.787], ["Pt", "4i", 0.0049, 0, 0.6784], ["Pt", "4i", 0.3313, 0, 0.1059], ["Pt", "4i", 0.334, 0, 0.4476]], "relaxed_in": "r²SCAN", "starting_structure": "a calculated one from the Alexandria database"}, "values": {"sites": {"V": {"Vzz_1e21_V_per_m2": -0.26, "asymmetry": 0.73, "isotope": "51V", "quadrupole_coupling_size_MHz": 0.328, "highest_NQR_line_MHz": 0.066}, "Rh": {"Vzz_1e21_V_per_m2": -1.57, "asymmetry": 0.73}, "Pt1": {"Vzz_1e21_V_per_m2": 4.54, "asymmetry": 0.1, "Vzz_axis": "along its bonds to Pt and V"}, "Pt2": {"Vzz_1e21_V_per_m2": -1.73, "asymmetry": 0.93, "Vzz_axis": "at 58° to its shortest bond (to Rh)"}, "Pt3": {"Vzz_1e21_V_per_m2": 1.85, "asymmetry": 0.42, "Vzz_axis": "towards a neighbouring Pt"}}}, "ground_state": {"method": "r²SCAN", "program": "dft", "energy_above_hull_meV_per_atom": 41, "magnetic_order": "ferrimagnetic"}, "notes_on_the_results": {"notes": ["By Löwdin's projections in the DFT code, Pt1's d orbitals hold 8.90 electrons, and dxy + dx²−y² − (dxz + dyz)/2 − dz² is −0.01, with z along the axis of Vzz; Pt2's d orbitals hold 8.88 electrons, and dxy + dx²−y² − (dxz + dyz)/2 − dz² is +0.03, with z along the axis of Vzz; Pt3's d orbitals hold 8.96 electrons, and dxy + dx²−y² − (dxz + dyz)/2 − dz² is +0.03, with z along the axis of Vzz. These counts move charge from anions to cations, so they compare only between sites with like neighbours, and to about 0.03 electron. A positive imbalance makes Vzz more positive, but uneven p orbitals, which aren't counted, often outweigh it.", "The gradient at Pt1, Pt2 and Pt3 is what is left of large parts that cancel.", "At V and Rh, a coarser mesh of k-points may change the gradient by up to a quarter, or by 0.04 × 10²¹ V/m² where it is small.", "We haven't compared a gradient at Pt1, Pt2 and Pt3 with measurement, so the known error doesn't cover it.", "Where the asymmetry is near 1, Vzz's sign and axis say little.", "The remaining notes are on the crystal's structure and ground state.", "DFT often gives a metal weak moments that the real one lacks, so this one's may not be real."]}, "run_times": {"this_property": ["r²SCAN single point with electric field gradients (9 atoms, 3,388 k-points, spin-polarised): 8.4 min on 16 vCPUs (Intel Xeon).", "r²SCAN single point with electric field gradients on a coarser k-mesh as a check (9 atoms, 1,512 k-points, spin-polarised): 1.9 min on 16 vCPUs (Intel Xeon).", "r²SCAN single point, 2 runs (9 atoms, 675 k-points, spin-polarised): 81 s to 1.8 min each on 16 vCPUs (AMD EPYC).", "Together these used 3.6 vCPU-hours."]}}